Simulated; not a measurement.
{"series": "H that leaves one passivated site, to end in a nearby bond (at H99, a dangling bond on Ge, backed by two Ge and one O) in a stack of GeO₂ on Ge(001), by the charge", "what_changes": "the charge", "about": "These values are gathered from the members' own records, and the series may have further members that aren't given here. A pair of members is compared in the methods that have both. The methods disagree on it if two put it in opposite orders, each by more than any stated margin, and it's otherwise too close to tell if one is within that margin. Signs are counted likewise. A percentage is null where the mean size is within the margin. Agreement between methods doesn't show that they're right.", "quantities": [{"quantity": "the barrier from the start, in eV", "methods_and_checks": [{"for": ["−1", "+1"], "about": "Plane-wave PAW DFT, with waves that fade out about a cutoff of 510 eV and end at 561, the one k-point (¼, ¼, ¼) and 0.01 eV of Gaussian smearing. A learned potential proposed each route, and r²SCAN and HSE06 each relaxed its ends and its elastic band, unless a member's note says otherwise. The other hybrids are single points on HSE06's path, and the other functionals on r²SCAN's. Each member has its own lowest route, so the partner atoms can differ, as well as what the series changes. A route has a start and an end. Each is this route's own local minimum, with the reactants or the products side by side, and their lowest form can lie well under it. Against 10 measured activation energies of H₂'s reaction with dangling bonds and of the H's loss, with zero-point terms, HSE06 was 0.35 eV off on average (16% of their size). That missed our marks, but beat predicting no change between like cases. The others' mean misses were: HISS 0.36 eV (17%), r²SCAN 0.39 eV (18%). At the Si and Ge of a channel, its barriers counted from H₂ in the gas were on average 0.33 eV too low (21%), and its energies to free an H atom 0.48 eV too high (18%). Some of the measured barriers count from H₂ dissolved in the oxide, which could move that first error by 0.1 eV (6%) either way. Those are all in Si, SiGe, SiC or SiO₂, and no other material's, passivant's or step's energy was checked. For GeO₂ on Ge(001), the HSE06 barrier for holes from Ge into amorphous GeO₂, as a mean over its interfaces, is 0.64 eV (16%) under the median of 3 laboratories' measurements, which span 0.9 eV. "}, {"for": ["no added charge"], "about": "Plane-wave PAW DFT, with waves that fade out about a cutoff of 510 eV and end at 561, the one k-point (¼, ¼, ¼) and 0.01 eV of Gaussian smearing. A learned potential proposed each route, and r²SCAN and HSE06 each relaxed its ends and its elastic band, unless a member's note says otherwise. The other hybrids are single points on HSE06's path, and the other functionals on r²SCAN's. Each member has its own lowest route, so the partner atoms can differ, as well as what the series changes. A route has a start and an end. Each is this route's own local minimum, with the reactants or the products side by side, and their lowest form can lie well under it. Against 10 measured activation energies of H₂'s reaction with dangling bonds and of the H's loss, with zero-point terms, HSE06 was 0.35 eV off on average (16% of their size). That missed our marks, but beat predicting no change between like cases. The others' mean misses were: HISS 0.36 eV (17%), r²SCAN 0.39 eV (18%). At the Si and Ge of a channel, its barriers counted from H₂ in the gas were on average 0.33 eV too low (21%), and its energies to free an H atom 0.48 eV too high (18%). Some of the measured barriers count from H₂ dissolved in the oxide, which could move that first error by 0.1 eV (6%) either way. Those are all in Si, SiGe, SiC or SiO₂, and no other material's, passivant's or step's energy was checked."}], "members": [{"member": "−1", "note": "It breaks Ge81–Ge90 and Ge91–H194. It forms Ge81–H194 and Ge90–H194. In r²SCAN the path passes a well of at least 0.23 eV, so it is more than one step, and only one of its tops was climbed. The hybrids' values are single points on r²SCAN's path. In HSE06, HISS and r²SCAN throughout the step a carrier stays in the stack's own bands, or on atoms further from the site, so the reacting atoms have another charge than the cell's, and the energies have no correction.", "HSE06": 2.0, "HISS": 2.27, "r²SCAN": 1.92}, {"member": "no added charge", "note": "It breaks Ge81–Ge90 and Ge91–H194. It forms Ge81–H194 and Ge90–H194. In r²SCAN the path passes a well of at least 0.25 eV, so it is more than one step, and only one of its tops was climbed.", "HSE06": 1.98, "HISS": 2.26, "r²SCAN": 1.91, "RPBE": 1.61}, {"member": "+1", "note": "It breaks Ge81–Ge90 and Ge91–H194. It forms Ge81–H194 and Ge90–H194. In r²SCAN the path passes a well of at least 0.24 eV, so it is more than one step, and only one of its tops was climbed. In r²SCAN throughout the step a carrier stays in the stack's own bands, or on atoms further from the site, so the reacting atoms have another charge than the cell's, and the energies have no correction.", "r²SCAN": 1.8}], "agreement": {"margin": 0.05, "all methods": {"on_each_member's_sign": {"agree": 2, "disagree": 0}, "on_each_pair's_order": {"agree": 0, "disagree": 0, "too_close_to_tell": 1}}, "HSE06 against r²SCAN": {"on_each_member's_sign": {"agree": 2, "disagree": 0}, "on_each_pair's_order": {"agree": 0, "disagree": 0, "too_close_to_tell": 1}, "mean_difference": 0.075, "mean_absolute_difference_as_percent_of_the_mean_size": 3.9, "mean_absolute_difference_in_changes_between_members_as_percent_of_their_mean_size": null}, "HISS against r²SCAN": {"on_each_member's_sign": {"agree": 2, "disagree": 0}, "on_each_pair's_order": {"agree": 0, "disagree": 0, "too_close_to_tell": 1}, "mean_difference": 0.35, "mean_absolute_difference_as_percent_of_the_mean_size": 18.3, "mean_absolute_difference_in_changes_between_members_as_percent_of_their_mean_size": null}}}, {"quantity": "the reverse barrier, in eV", "methods_and_checks": [{"for": ["−1", "+1"], "about": "Plane-wave PAW DFT, with waves that fade out about a cutoff of 510 eV and end at 561, the one k-point (¼, ¼, ¼) and 0.01 eV of Gaussian smearing. A learned potential proposed each route, and r²SCAN and HSE06 each relaxed its ends and its elastic band, unless a member's note says otherwise. The other hybrids are single points on HSE06's path, and the other functionals on r²SCAN's. Each member has its own lowest route, so the partner atoms can differ, as well as what the series changes. A route has a start and an end. Each is this route's own local minimum, with the reactants or the products side by side, and their lowest form can lie well under it. Against 10 measured activation energies of H₂'s reaction with dangling bonds and of the H's loss, with zero-point terms, HSE06 was 0.35 eV off on average (16% of their size). That missed our marks, but beat predicting no change between like cases. The others' mean misses were: HISS 0.36 eV (17%), r²SCAN 0.39 eV (18%). At the Si and Ge of a channel, its barriers counted from H₂ in the gas were on average 0.33 eV too low (21%), and its energies to free an H atom 0.48 eV too high (18%). Some of the measured barriers count from H₂ dissolved in the oxide, which could move that first error by 0.1 eV (6%) either way. Those are all in Si, SiGe, SiC or SiO₂, and no other material's, passivant's or step's energy was checked. For GeO₂ on Ge(001), the HSE06 barrier for holes from Ge into amorphous GeO₂, as a mean over its interfaces, is 0.64 eV (16%) under the median of 3 laboratories' measurements, which span 0.9 eV. "}, {"for": ["no added charge"], "about": "Plane-wave PAW DFT, with waves that fade out about a cutoff of 510 eV and end at 561, the one k-point (¼, ¼, ¼) and 0.01 eV of Gaussian smearing. A learned potential proposed each route, and r²SCAN and HSE06 each relaxed its ends and its elastic band, unless a member's note says otherwise. The other hybrids are single points on HSE06's path, and the other functionals on r²SCAN's. Each member has its own lowest route, so the partner atoms can differ, as well as what the series changes. A route has a start and an end. Each is this route's own local minimum, with the reactants or the products side by side, and their lowest form can lie well under it. Against 10 measured activation energies of H₂'s reaction with dangling bonds and of the H's loss, with zero-point terms, HSE06 was 0.35 eV off on average (16% of their size). That missed our marks, but beat predicting no change between like cases. The others' mean misses were: HISS 0.36 eV (17%), r²SCAN 0.39 eV (18%). At the Si and Ge of a channel, its barriers counted from H₂ in the gas were on average 0.33 eV too low (21%), and its energies to free an H atom 0.48 eV too high (18%). Some of the measured barriers count from H₂ dissolved in the oxide, which could move that first error by 0.1 eV (6%) either way. Those are all in Si, SiGe, SiC or SiO₂, and no other material's, passivant's or step's energy was checked."}], "members": [{"member": "−1", "note": "It breaks Ge81–Ge90 and Ge91–H194. It forms Ge81–H194 and Ge90–H194. In r²SCAN the path passes a well of at least 0.23 eV, so it is more than one step, and only one of its tops was climbed. The hybrids' values are single points on r²SCAN's path. In HSE06, HISS and r²SCAN throughout the step a carrier stays in the stack's own bands, or on atoms further from the site, so the reacting atoms have another charge than the cell's, and the energies have no correction.", "HSE06": 0.66, "HISS": 0.74, "r²SCAN": 0.67}, {"member": "no added charge", "note": "It breaks Ge81–Ge90 and Ge91–H194. It forms Ge81–H194 and Ge90–H194. In r²SCAN the path passes a well of at least 0.25 eV, so it is more than one step, and only one of its tops was climbed.", "HSE06": 0.65, "HISS": 0.71, "r²SCAN": 0.65, "RPBE": 0.58}, {"member": "+1", "note": "It breaks Ge81–Ge90 and Ge91–H194. It forms Ge81–H194 and Ge90–H194. In r²SCAN the path passes a well of at least 0.24 eV, so it is more than one step, and only one of its tops was climbed. In r²SCAN throughout the step a carrier stays in the stack's own bands, or on atoms further from the site, so the reacting atoms have another charge than the cell's, and the energies have no correction.", "r²SCAN": 0.56}], "agreement": {"margin": 0.05, "all methods": {"on_each_member's_sign": {"agree": 2, "disagree": 0}, "on_each_pair's_order": {"agree": 0, "disagree": 0, "too_close_to_tell": 1}}, "HSE06 against r²SCAN": {"on_each_member's_sign": {"agree": 2, "disagree": 0}, "on_each_pair's_order": {"agree": 0, "disagree": 0, "too_close_to_tell": 1}, "mean_difference": -0.005, "mean_absolute_difference_as_percent_of_the_mean_size": 0.8, "mean_absolute_difference_in_changes_between_members_as_percent_of_their_mean_size": null}, "HISS against r²SCAN": {"on_each_member's_sign": {"agree": 2, "disagree": 0}, "on_each_pair's_order": {"agree": 0, "disagree": 0, "too_close_to_tell": 1}, "mean_difference": 0.065, "mean_absolute_difference_as_percent_of_the_mean_size": 9.8, "mean_absolute_difference_in_changes_between_members_as_percent_of_their_mean_size": null}}}, {"quantity": "the reaction energy, in eV", "methods_and_checks": [{"for": ["−1", "+1"], "about": "Plane-wave PAW DFT, with waves that fade out about a cutoff of 510 eV and end at 561, the one k-point (¼, ¼, ¼) and 0.01 eV of Gaussian smearing. A learned potential proposed each route, and r²SCAN and HSE06 each relaxed its ends and its elastic band, unless a member's note says otherwise. The other hybrids are single points on HSE06's path, and the other functionals on r²SCAN's. Each member has its own lowest route, so the partner atoms can differ, as well as what the series changes. A route has a start and an end. Each is this route's own local minimum, with the reactants or the products side by side, and their lowest form can lie well under it. Against 10 measured activation energies of H₂'s reaction with dangling bonds and of the H's loss, with zero-point terms, HSE06 was 0.35 eV off on average (16% of their size). That missed our marks, but beat predicting no change between like cases. The others' mean misses were: HISS 0.36 eV (17%), r²SCAN 0.39 eV (18%). At the Si and Ge of a channel, its barriers counted from H₂ in the gas were on average 0.33 eV too low (21%), and its energies to free an H atom 0.48 eV too high (18%). Some of the measured barriers count from H₂ dissolved in the oxide, which could move that first error by 0.1 eV (6%) either way. Those are all in Si, SiGe, SiC or SiO₂, and no other material's, passivant's or step's energy was checked. For GeO₂ on Ge(001), the HSE06 barrier for holes from Ge into amorphous GeO₂, as a mean over its interfaces, is 0.64 eV (16%) under the median of 3 laboratories' measurements, which span 0.9 eV. "}, {"for": ["no added charge"], "about": "Plane-wave PAW DFT, with waves that fade out about a cutoff of 510 eV and end at 561, the one k-point (¼, ¼, ¼) and 0.01 eV of Gaussian smearing. A learned potential proposed each route, and r²SCAN and HSE06 each relaxed its ends and its elastic band, unless a member's note says otherwise. The other hybrids are single points on HSE06's path, and the other functionals on r²SCAN's. Each member has its own lowest route, so the partner atoms can differ, as well as what the series changes. A route has a start and an end. Each is this route's own local minimum, with the reactants or the products side by side, and their lowest form can lie well under it. Against 10 measured activation energies of H₂'s reaction with dangling bonds and of the H's loss, with zero-point terms, HSE06 was 0.35 eV off on average (16% of their size). That missed our marks, but beat predicting no change between like cases. The others' mean misses were: HISS 0.36 eV (17%), r²SCAN 0.39 eV (18%). At the Si and Ge of a channel, its barriers counted from H₂ in the gas were on average 0.33 eV too low (21%), and its energies to free an H atom 0.48 eV too high (18%). Some of the measured barriers count from H₂ dissolved in the oxide, which could move that first error by 0.1 eV (6%) either way. Those are all in Si, SiGe, SiC or SiO₂, and no other material's, passivant's or step's energy was checked."}], "members": [{"member": "−1", "note": "It breaks Ge81–Ge90 and Ge91–H194. It forms Ge81–H194 and Ge90–H194. In r²SCAN the path passes a well of at least 0.23 eV, so it is more than one step, and only one of its tops was climbed. The hybrids' values are single points on r²SCAN's path. In HSE06, HISS and r²SCAN throughout the step a carrier stays in the stack's own bands, or on atoms further from the site, so the reacting atoms have another charge than the cell's, and the energies have no correction.", "HSE06": 1.33, "HISS": 1.54, "r²SCAN": 1.25}, {"member": "no added charge", "note": "It breaks Ge81–Ge90 and Ge91–H194. It forms Ge81–H194 and Ge90–H194. In r²SCAN the path passes a well of at least 0.25 eV, so it is more than one step, and only one of its tops was climbed.", "HSE06": 1.33, "HISS": 1.55, "r²SCAN": 1.25, "RPBE": 1.03}, {"member": "+1", "note": "It breaks Ge81–Ge90 and Ge91–H194. It forms Ge81–H194 and Ge90–H194. In r²SCAN the path passes a well of at least 0.24 eV, so it is more than one step, and only one of its tops was climbed. In r²SCAN throughout the step a carrier stays in the stack's own bands, or on atoms further from the site, so the reacting atoms have another charge than the cell's, and the energies have no correction.", "r²SCAN": 1.24}], "agreement": {"margin": 0.05, "all methods": {"on_each_member's_sign": {"agree": 2, "disagree": 0}, "on_each_pair's_order": {"agree": 0, "disagree": 0, "too_close_to_tell": 1}}, "HSE06 against r²SCAN": {"on_each_member's_sign": {"agree": 2, "disagree": 0}, "on_each_pair's_order": {"agree": 0, "disagree": 0, "too_close_to_tell": 1}, "mean_difference": 0.08, "mean_absolute_difference_as_percent_of_the_mean_size": 6.4, "mean_absolute_difference_in_changes_between_members_as_percent_of_their_mean_size": null}, "HISS against r²SCAN": {"on_each_member's_sign": {"agree": 2, "disagree": 0}, "on_each_pair's_order": {"agree": 0, "disagree": 0, "too_close_to_tell": 1}, "mean_difference": 0.295, "mean_absolute_difference_as_percent_of_the_mean_size": 23.6, "mean_absolute_difference_in_changes_between_members_as_percent_of_their_mean_size": null}}}, {"quantity": "the top's height over the separated reactants, with the site neutral, any molecule in the gas and any carrier at the band edge of Ge, in eV", "methods_and_checks": [{"for": ["no added charge"], "about": "Plane-wave PAW DFT, with waves that fade out about a cutoff of 510 eV and end at 561, the one k-point (¼, ¼, ¼) and 0.01 eV of Gaussian smearing. A learned potential proposed each route, and r²SCAN and HSE06 each relaxed its ends and its elastic band, unless a member's note says otherwise. The other hybrids are single points on HSE06's path, and the other functionals on r²SCAN's. Each member has its own lowest route, so the partner atoms can differ, as well as what the series changes. A route has a start and an end. Each is this route's own local minimum, with the reactants or the products side by side, and their lowest form can lie well under it. Against 10 measured activation energies of H₂'s reaction with dangling bonds and of the H's loss, with zero-point terms, HSE06 was 0.35 eV off on average (16% of their size). That missed our marks, but beat predicting no change between like cases. The others' mean misses were: HISS 0.36 eV (17%), r²SCAN 0.39 eV (18%). At the Si and Ge of a channel, its barriers counted from H₂ in the gas were on average 0.33 eV too low (21%), and its energies to free an H atom 0.48 eV too high (18%). Some of the measured barriers count from H₂ dissolved in the oxide, which could move that first error by 0.1 eV (6%) either way. Those are all in Si, SiGe, SiC or SiO₂, and no other material's, passivant's or step's energy was checked."}, {"for": ["+1"], "about": "Plane-wave PAW DFT, with waves that fade out about a cutoff of 510 eV and end at 561, the one k-point (¼, ¼, ¼) and 0.01 eV of Gaussian smearing. A learned potential proposed each route, and r²SCAN and HSE06 each relaxed its ends and its elastic band, unless a member's note says otherwise. The other hybrids are single points on HSE06's path, and the other functionals on r²SCAN's. Each member has its own lowest route, so the partner atoms can differ, as well as what the series changes. A route has a start and an end. Each is this route's own local minimum, with the reactants or the products side by side, and their lowest form can lie well under it. Against 10 measured activation energies of H₂'s reaction with dangling bonds and of the H's loss, with zero-point terms, HSE06 was 0.35 eV off on average (16% of their size). That missed our marks, but beat predicting no change between like cases. The others' mean misses were: HISS 0.36 eV (17%), r²SCAN 0.39 eV (18%). At the Si and Ge of a channel, its barriers counted from H₂ in the gas were on average 0.33 eV too low (21%), and its energies to free an H atom 0.48 eV too high (18%). Some of the measured barriers count from H₂ dissolved in the oxide, which could move that first error by 0.1 eV (6%) either way. Those are all in Si, SiGe, SiC or SiO₂, and no other material's, passivant's or step's energy was checked. For GeO₂ on Ge(001), the HSE06 barrier for holes from Ge into amorphous GeO₂, as a mean over its interfaces, is 0.64 eV (16%) under the median of 3 laboratories' measurements, which span 0.9 eV. "}], "members": [{"member": "no added charge", "note": "It breaks Ge81–Ge90 and Ge91–H194. It forms Ge81–H194 and Ge90–H194. In r²SCAN the path passes a well of at least 0.25 eV, so it is more than one step, and only one of its tops was climbed.", "HSE06": 1.98, "HISS": 2.26, "r²SCAN": 1.91, "RPBE": 1.61}, {"member": "+1", "note": "It breaks Ge81–Ge90 and Ge91–H194. It forms Ge81–H194 and Ge90–H194. In r²SCAN the path passes a well of at least 0.24 eV, so it is more than one step, and only one of its tops was climbed. In r²SCAN throughout the step a carrier stays in the stack's own bands, or on atoms further from the site, so the reacting atoms have another charge than the cell's, and the energies have no correction.", "HSE06": 2.19, "HISS": 2.47}], "agreement": {"margin": 0.05, "all methods": {"on_each_member's_sign": {"agree": 2, "disagree": 0}, "on_each_pair's_order": {"agree": 1, "disagree": 0}}, "HISS against HSE06": {"on_each_member's_sign": {"agree": 2, "disagree": 0}, "on_each_pair's_order": {"agree": 1, "disagree": 0}, "mean_difference": 0.28, "mean_absolute_difference_as_percent_of_the_mean_size": 13.4, "mean_absolute_difference_in_changes_between_members_as_percent_of_their_mean_size": 0.0}}}]}